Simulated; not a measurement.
{"formula": "Sc8PtGa2", "space_group": "C2/m", "property": "orbital make-up of the electronic states", "method": {"name": "r²SCAN, with Löwdin's projections of the states", "program": "our DFT code", "known_error": "In our tests on 61 crystals, our DFT code and VASP agreed within 0.05 eV on a centre and 1 point on a share nine times in ten, but another choice of orbitals often changes a share by 10 to 60% of itself, and typically moves a centre by 0.1 eV, or by 0.3 for an early metal's d and 0.7 for a metal's p."}, "notes": ["Our DFT code projects the states on free atoms' orbitals, made orthogonal by Löwdin's method, and our own script averages over energy, so counts and shares are approximate.", "A shell's centre is the mean energy of the middle 80% of its filled states, over all its element's atoms, and its marks are the means around their 10% and 90% points. Its count includes its share of the bonds, so a formally empty shell has one too.", "Energies are from the Fermi level, and states are counted down to −12 eV, or −17 for Sc 3d, Ga 4s and Ga 4p. A shell may have gaps between its marks, so its centre is a mean and needn't be a level. Weight in a distant band can pull a mark far out, and the centre too.", "Densities of states are of both spins, and are converged to about 5%, except beside narrow peaks and in dips. Those at the Fermi level are averaged over about 0.1 eV, so beside a steep edge they take in its tail.", "The rest of the states lies in shells that aren't named, such as most elements' outer s, or in no orbital, as between the atoms. Most metals' empty p shells aren't projected on, so their neighbours' counts and shares take in part of that weight.", "The d shell of Sc is wide enough to take in part of the neighbours' states, so its weight in the filled states and at the Fermi level can be too high.", "These states are calculated without spin–orbit coupling, which would split Pt 5d."], "structure": {"cell": {"a": 17.531, "b": 4.585, "c": 6.103, "beta": 104.6}, "sites": [["Sc", "4i", 0.0909, 0, 0.4623], ["Sc", "4i", 0.1554, 0, 0.9936], ["Sc", "4i", 0.2839, 0, 0.6734], ["Sc", "4i", 0.4745, 0, 0.2171], ["Pt", "2a", 0, 0, 0], ["Ga", "4i", 0.3179, 0, 0.2479]], "relaxed_in": "r²SCAN", "starting_structure": "a calculated one from the Alexandria database"}, "values": {"filled_shells": {"Sc 3d": {"electrons_per_atom": 1.8, "centre_eV": -1.35, "lower_mark_eV": -4.2, "upper_mark_eV": -0.2}, "Pt 5d": {"electrons_per_atom": 8.9, "centre_eV": -4.27, "lower_mark_eV": -4.4, "upper_mark_eV": -3.9}, "Ga 4s": {"electrons_per_atom": 1.3, "centre_eV": -6.55, "lower_mark_eV": -7.4, "upper_mark_eV": -4.2}, "Ga 4p": {"electrons_per_atom": 2.9, "centre_eV": -2.0, "lower_mark_eV": -3.5, "upper_mark_eV": -0.7}}, "states_at_the_fermi_level_per_eV_per_atom": 0.84, "mean_states_per_eV_per_atom_in_ranges_from_the_fermi_level": {"−1.5 to 0 eV": 0.82, "−0.3 to 0 eV": 0.85, "0 to 0.3 eV": 1.07, "0 to 1.5 eV": 1.26}, "shares_at_the_fermi_level_percent": {"Sc 3d": 83, "Ga 4p": 4, "Pt 5d": 2, "the rest": 11}, "states_at_the_fermi_level_per_eV_per_atom_of_its_element": {"Sc 3d": 0.96, "Pt 5d": 0.2, "Ga 4s": 0.01, "Ga 4p": 0.17}}, "ground_state": {"method": "r²SCAN", "program": "our DFT code", "energy_above_hull_meV_per_atom": 73, "magnetic_order": "none"}, "notes_on_the_results": {"notes": ["Within 1.5 eV of the Fermi level the density of states, per eV and atom and averaged over about 0.1 eV, is highest (1.61) at +1.45 eV. Within 1.5 eV of the Fermi level it is lowest (0.55) at −0.70 eV."]}, "run_times": {"this_property": ["Our DFT code, r²SCAN single point with density of states (11 atoms, 384 k-points, 2,475-point k-mesh for the density of states): 78 s on 16 vCPUs (AMD EPYC)."]}}